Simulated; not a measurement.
{"formula": "ZrSe3", "space_group": "P2_1/m", "property": "infrared spectrum", "method": {"name": "r²SCAN+rVV10, from the harmonic vibrations at Γ and the Born charges, with the response to a field in r²SCAN", "program": "dft", "known_error": "In our tests of r²SCAN on 200 measured infrared and Raman lines of 41 crystals, half of the frequencies were within 1.6% and nine in ten within 7%, soft ones worst, but no intensity was compared with a measurement."}, "notes": ["By symmetry, the optical modes are 8Ag + 4Bg, seen in Raman spectra alone; and 3Au + 6Bu, seen in infrared spectra alone.", "The lines are at their harmonic, transverse frequencies. Stability away from Γ wasn't calculated. Only some are described one by one, mostly the strongest. Intensities are areas, averaged over directions and for a mole of the formula as it's written. A relative one has the largest as 100, and is null where symmetry forbids the line. Brackets give the direction of the field that is absorbed. Only the main shares of the kinetic energy are given. A line with no motion named may still stretch bonds."], "caution": "The crystal's structure or ground state is in some doubt; see the notes after the results.", "structure": {"cell": {"a": 5.438, "b": 3.762, "c": 9.494, "beta": 97.56}, "sites": [["Zr", "2e", 0.2144, 0.25, 0.3435], ["Se", "2e", 0.0445, 0.25, 0.8267], ["Se", "2e", 0.6141, 0.25, 0.8326], ["Se", "2e", 0.737, 0.25, 0.4456]], "relaxed_in": "r²SCAN+rVV10", "starting_structure": "a measured one from the Crystallography Open Database"}, "values": {"infrared_active_lines": 9, "strongest_line_cm-1": 189, "its_intensity_km_per_mol": 468, "total_intensity_km_per_mol": 671, "highest_polar_longitudinal_frequency_cm-1": 306, "lines": [{"frequency_cm-1": 48, "symmetry": "Ag", "relative_intensity": null, "raman_active": true, "kinetic_energy": "Se 96%", "motion": "shifts Se₂ groups"}, {"frequency_cm-1": 136, "symmetry": "Bu (⊥ b)", "relative_intensity": 6, "raman_active": false, "kinetic_energy": "Se 100%"}, {"frequency_cm-1": 189, "symmetry": "Au (∥ b)", "relative_intensity": 100, "raman_active": false, "kinetic_energy": "Zr 72%, Se 28%", "motion": "stretches Zr–Se"}, {"frequency_cm-1": 222, "symmetry": "Bu (⊥ b)", "relative_intensity": 21, "raman_active": false, "kinetic_energy": "Zr 65%, Se 35%", "motion": "stretches Zr–Se"}, {"frequency_cm-1": 250, "symmetry": "Bu (⊥ b)", "relative_intensity": 6, "raman_active": false, "kinetic_energy": "Se 51%, Zr 49%", "motion": "stretches Zr–Se"}, {"frequency_cm-1": 299, "symmetry": "Bu (⊥ b)", "relative_intensity": 10, "raman_active": false, "kinetic_energy": "Se 86%", "motion": "stretches Se–Se"}, {"frequency_cm-1": 302, "symmetry": "Ag", "relative_intensity": null, "raman_active": true, "kinetic_energy": "Se 87%", "motion": "stretches Se–Se"}], "all_absorbing_lines_cm-1": [56, 67, 128, 136, 173, 189, 222, 250, 299], "their_relative_intensities": [0, 0, 1, 6, 0, 100, 21, 6, 10]}, "measured": ["The measured highest Raman-active phonon that isn't an LO mode is 302 cm⁻¹, at 300 K, by Raman scattering (Xu et al., Micromachines, 2022).", "A measured frequency includes anharmonicity, which a harmonic one leaves out, and a mode that the measurement doesn't see can lie higher."], "ground_state": {"method": "r²SCAN+rVV10", "program": "dft", "energy_above_hull_meV_per_atom": 0, "magnetic_order": "none"}, "notes_on_the_results": {"notes": ["The Born charges, as means over directions and each element's atoms, are 3.36 for Zr and −1.12 for Se.", "The remaining notes are on the crystal's structure and ground state.", "At its size, the gap in r²SCAN+rVV10 is typically 20 to 40% too narrow, by our tests, and can be under half the real one."]}, "run_times": {"this_property": ["r²SCAN+rVV10 finite-difference Γ-point phonons with their ground state (8 atoms, 120 k-points): 2.4 min on 16 vCPUs (AMD EPYC).", "r²SCAN DFPT permittivity and Born charges with their ground state (8 atoms, 120 k-points, 720-point k-mesh for the field's response in a reduced basis): 4.4 min on 16 vCPUs (Intel Xeon).", "Together these used 1.8 vCPU-hours."]}}